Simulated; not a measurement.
{"formula": "LaPmBr5", "space_group": "P2_1/m", "property": "refractive index and optical absorption", "method": {"name": "r²SCAN+rVV10 by independent particles, moved to HSE06's gap, without excitons, local fields, phonons or spin–orbit coupling", "program": "our DFT code", "known_error": "We have no test on magnets or with 4f electrons held in the core, and in our tests on 54 other crystals with direct gaps over 1.2 eV, it missed the refractive index measured below the gap by 3% on average."}, "notes": ["The onsets share the error of HSE06's gap. We have no test on such magnets, and in our tests on 44 magnetic insulators of 3d metals HSE06 missed the measured gap by 0.7 eV on average.", "The remaining notes are on the crystal's structure and ground state.", "Pm is calculated as trivalent, with its 4f electrons held in the core, so their moment and levels are left out. Its PAW file is pslibrary's, regenerated with an added f projector that was set by agreement with VASP.", "Going by its neighbours Nd and Sm, Pm is probably divalent in salts such as its diiodide, but is held trivalent here. This crystal's salt-forming anions can't take three electrons from each Pm, so it may really hold Pm²⁺, with another gap, volume and energy, or lie above a mixture that does.", "r²SCAN+rVV10 can choose the wrong magnetic order, or give one to a crystal that really has none."], "caution": "The crystal's structure or ground state is in some doubt; see the notes after the results.", "structure": {"cell": {"a": 7.757, "b": 4.193, "c": 13.301, "beta": 88.65}, "sites": [["La", "2e", 0.0705, 0.25, 0.1649], ["Pm", "2e", 0.5757, 0.25, 0.6573], ["Br", "2e", 0.1561, 0.25, 0.9312], ["Br", "2e", 0.3111, 0.25, 0.4894], ["Br", "2e", 0.6685, 0.25, 0.2745], ["Br", "2e", 0.6475, 0.25, 0.8761], ["Br", "2e", 0.9547, 0.25, 0.6702]], "relaxed_in": "r²SCAN+rVV10", "starting_structure": "a calculated one from the Alexandria database"}, "values": {"refractive_index_at_long_wavelengths": 2.35, "electronic_permittivity": 5.54, "refractive_index_at_589_nm": 2.23, "refractive_index_at_589_nm_by_polarisation": {"at 33° from a": 2.05, "at 31° from c": 2.32, "along b": 2.33}, "birefringence_at_long_wavelengths": 0.374, "birefringence_at_589_nm": 0.284, "abbe_number": null, "onset_of_direct_absorption_at_1_per_μm_eV": 1.1, "onset_above_band_gap_eV": 0.17, "onset_of_direct_absorption_at_10_per_μm_eV": 1.48, "direct_absorption_at_589_nm_per_μm": 5.6, "efficiency_of_an_ideal_solar_cell_0.5_μm_thick_by_direct_absorption_percent": 25.7}, "ground_state": {"method": "r²SCAN+rVV10", "program": "our DFT code", "energy_above_hull_meV_per_atom": 1, "magnetic_order_without_4f_moments": "antiferromagnetic", "kind_of_order_is_decided_in_this_method": false}, "notes_on_the_results": {"notes": ["Every transition is moved up by 0.33 eV, which makes the least direct gap 1.04 eV, as in HSE06. The band gap in HSE06 is 0.93 eV, and without phonons nothing is absorbed between the two.", "The transition across r²SCAN+rVV10's least direct gap is forbidden or nearly so: its Kane energy 2|p|²/m is under 0.01 eV. No transition at that point up to 3.0 eV higher has a mean Kane energy of 1 eV.", "Some polarisation reaches 1 per μm at 1.09 eV, and at 1.44 eV all of them do, a spread of 0.36 eV. The first polarisation lies along a and the last at 27° from c, 63° apart.", "Up to 8 eV, the mean ε₂, smoothed by 0.1 eV, has peaks of 3.0 at 1.6 eV, 2.7 at 2.5 eV and 8.1 at 7.3 eV.", "Light of 589 nm lies above the direct gap, so the index there is the real part of a complex one, which we haven't tested and which can change fast with the wavelength. The mean index doesn't rise from 656 nm to 486, where it is 2.22 and 2.08, so it has no Abbe number.", "Sunlight (AM1.5G) offers 51.6 mA/cm² above the band gap of 0.93 eV, of which a film 500 nm thick on a mirror, with no reflection at its front, absorbs 43.5 by direct transitions. With only the radiative loss of a perfect absorber with that gap, a film's efficiency would be 25.7%.", "In a magnet one shift for all transitions is crude, and those within an ion's own shell, which colour many such crystals, are missing. The 4f electrons of Pm are held in the core, so every transition from or to them is missing, and the real crystal can absorb light below these onsets. r²SCAN+rVV10 misplaces the f levels of La, so the transitions from or to them are unreliable.", "The remaining notes are on the crystal's structure and ground state.", "The crystal's strongest bonds, judged by their lengths, formed layers before its relaxation, and now form a three-dimensional network.", "The magnetic order is undecided, since the lowest states are too close to rank with confidence.", "The gap depends on the order: in r²SCAN+rVV10 and on the same k-points, another state, with a net moment of 1.0 μB per formula unit, has a gap that is 0.22 eV narrower."]}, "run_times": {"this_property": ["Our DFT code, HSE06 single point with band energies (28 atoms, 15 k-points, bands at 9 k-points, spin-polarised): 19 min on 32 vCPUs (Intel Xeon).", "Our DFT code, r²SCAN+rVV10 single point with independent-particle optics (28 atoms, 48 k-points, 24-point k-mesh for the optics, 332 bands, k·p interpolation between the k-points, spin-polarised): 4.4 min on 16 vCPUs (Intel Xeon).", "Our DFT code, r²SCAN+rVV10 single point with independent-particle optics (28 atoms, 48 k-points, 1 k-point for the optics, 113 empty bands, spin-polarised): 73 s on 16 vCPUs (AMD EPYC).", "Together these used 12 vCPU-hours."]}}